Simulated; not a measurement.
{"series": "Guests put into the same voids of amorphous Ta₄N, in which only the guest changes", "guest": "Y", "host": "amorphous Ta₄N", "what": "One extra Y atom, put in turn into each cell's roomiest void and the roomiest that lies 4.5 Å or more from that, and the lowest way that was found out of the place in which it comes to rest. That can be the site of a host atom, which it has pushed away. These are single hops, often uphill or with neighbours moving too, and not a path across the film.", "method": "Plane-wave PAW DFT in our DFT code, in neutral cells at the host's own lattice, with a Gaussian smearing of 0.1 eV and no vibrational terms. r²SCAN relaxed the atoms to about 0.025 eV/Å, and ran climbing-image elastic bands to 0.06, at the one k-point (¼, ¼, ¼) and without the program's default test that a top has only one unstable direction. Its energies are single points with a search for lower electronic states, on a shifted 2×2×2 mesh, with a smooth cutoff centred on 510 eV, and are extrapolated to no smearing. PBEsol and RPBE have the same structures, scaled to the host's volume in that functional, with no relaxation or search of their own, so a very low barrier can come out negative. They start from r²SCAN's state, or for a foreign guest from V to Ni afresh, with a moment on it.", "search": "The learned potential PET-MAD-S 1.6 let the guest fall, up to six times, to any lower state that it found within 2 Å or behind a barrier under 0.3 eV. It then pulled it in up to 16 directions until it rested in a well 2 Å or more away, and relaxed up to six of those paths. r²SCAN ran up to four of the lowest. From r²SCAN's start, another learned potential then made bands to up to 32 points around the guest, and r²SCAN ran up to three of the lowest. Where r²SCAN met a lower start, both searches proposed again from there, for up to six rounds in all. r²SCAN's lowest band from the last start that moves the guest 1.8 Å or more is given, with any that ends in a well preferred.", "definitions": "The solution energy is the cell's with the guest, less the host's and that of an atom of the guest's element. Where the host relaxed to a lower state once the guest was taken out, that state is the reference (host_settled_by_eV). The barrier is the path's top over its start, and the top over the element is the sum of those two. Any settling of the glass along the path counts in its top and end. An element's reference is its crystal, relaxed in each functional: hexagonal close-packed Y (μB an atom: 0.7 in r²SCAN, though the real metal is no magnet). A rate is (kT/h) exp(−barrier/kT), with that prefactor assumed, for a guest that is already at the start. It ignores the hop back, and so is no rate of diffusion. Neighbours lie within 0.45 Å of the sum of the two covalent radii. Charges and volumes are Bader's, and are null where the program warned of unstable basins at or beside the guest, and for Be, whose charges proved erratic. Moments are Hirshfeld's, and in a host that is otherwise no magnet a small one on the cell alone may be an artefact. atoms_near lists those within 3.6 Å of the guest, by their x, y and z from it in Å. band is at the one k-point, and gives each image's distance of the guest from its start in Å, and its energy in eV. Of the other bands, an unfinished one was usually stopped as too high, so its top is no saddle, and one to no well ends under 0.05 eV below its top. band's_warnings are the program's own codes. estimated_change_at_a_relaxed_volume_eV comes from the pressures and the bulk modulus, and isn't included in any value.", "lab_check": "This missed its check. It rests on three loose measurements of Cu's activation energy, with a mark of 25% on average. The last probably includes the energy of solution, and our mean top over the element is 58% under it. We found no value that we could use for amorphous Ta–N, Ta–Si–N, Ti–Si–N, W–N or a carbide. In 32 scored cases in metallic glasses the same barrier was on average 53% off, and too low in all. So these single hops' barriers and rates shouldn't be taken for those of long-range diffusion. No solution energy was checked.", "known_errors": "Sites differ, so in nitrides and carbides a case's mean solution energy has a standard error of about 0.24 eV (34% of its typical size), and its mean barrier one of 0.23 eV (18%). In other hosts those are 0.16 eV (26%) and 0.18 eV (16%). A missed path leaves a barrier too high, and a missed site leaves a solution energy too high and usually its barrier too low. A settling of the glass that no run exposed counts as binding, and leaves a solution energy too low. The later rounds of the search lowered the first round's top by over 0.1 eV in 161 of 791 voids. In 5% of hops the motion across the top is chiefly the host's, so the barrier of the guest's own step may differ. In 15 cases, a search twice as hard from another seed moved 90 solution energies by a mean of 0.24 eV (31% of their mean size): 22 down and 14 up by over 0.1 eV, and at worst by 2.0. It moved 88 barriers by a mean of 0.29 eV (22% of their mean size): 22 down and 24 up by over 0.1 eV, and at worst by 2.5. It moved those 15 cases' mean barriers by a mean of 0.16 eV (12% of their mean size). Going from the one k-point to the mesh moved 1309 barriers of voids and vacancies by a mean of 0.05 eV (5% of their mean size), and a 3×3×3 mesh then moved 16 voids' barriers by a mean of 0.02 eV (1% of their mean size). VASP's r²SCAN, on the same structures, differed from 23 barriers by a mean of 0.005 eV (0.5% of their mean size). The test of a top's order left 13 voids' barriers unchanged, 12 of them in metallic glasses. Three more, in trial cells of nitrides, gave no comparison, as the repeat found a lower start. No larger cell was tried.", "the_host": {"cells": "3 periodic cells with no surface, chosen from four or five for a low energy and no strong Bragg peak, though so small a cell can be partly ordered or demixed. Learned potentials quenched them from the melt (NEP89, under 1 GPa, at about 200 K/ps; PET-MAD-S 1.6 at about 300 K/ps), with springs to keep hot anions from pairing. The learned PET-MAD-S 1.6 annealed each briefly and kept whichever of 650 or more local disturbances, swaps of unlike atoms among them, lowered it, and r²SCAN relaxed it to about zero stress. Such a glass can still settle further, and a deposited film can be more porous, less pure or crystalline.", "atoms_in_a_cell": {"N": 20, "Ta": 80}, "in_r²SCAN_without_spin": {"density_g_cm3": 15.5, "one_cell's_rough_bulk_modulus_GPa": 220, "states_at_the_Fermi_level_per_eV_and_atom": 0.56, "mean_Bader_charges_e": {"N": -1.79, "Ta": 0.45}}}, "over_the_voids": {"solution_energy_eV": {"count": 6, "mean": {"PBEsol": 1.13}, "r²SCAN's_range": [-0.8, 2.27], "r²SCAN's_standard_error": 0.45, "methods'_agreement_beyond_0.05_eV": {"on_each_member's_sign": {"agree": 6, "disagree": 0}, "on_each_pair's_order": {"agree": 14, "disagree": 0, "too_close_to_tell": 1}}}, "barrier_eV": {"count": 6, "mean": {"r²SCAN": 2.78, "PBEsol": 2.68, "RPBE": 2.62}, "r²SCAN's_range": [5.91], "r²SCAN's_standard_error": 0.78, "methods'_agreement_beyond_0.05_eV": {"on_each_member's_sign": {"agree": 6, "disagree": 0}, "on_each_pair's_order": {"agree": 14, "disagree": 0, "too_close_to_tell": 1}}}, "top_over_the_element_eV": {"count": 6, "mean": {"r²SCAN": 4.09, "PBEsol": 3.81, "RPBE": 3.92}, "r²SCAN's_range": [7.77], "r²SCAN's_standard_error": 0.82, "methods'_agreement_beyond_0.05_eV": {"on_each_member's_sign": {"agree": 6, "disagree": 0}, "on_each_pair's_order": {"agree": 14, "disagree": 0, "too_close_to_tell": 1}}}}, "voids": [{"cell": 1, "took_the_site_of_a_host_atom": "Ta", "solution_energy_eV": {"r²SCAN": -0.8, "PBEsol": -0.75, "RPBE": -0.69}, "barrier_eV": {"r²SCAN": 3.58, "PBEsol": 3.59, "RPBE": 3.39}, "top_over_the_element_eV": {"r²SCAN": 2.77, "PBEsol": 2.84, "RPBE": 2.69}, "end_over_start_eV": {"r²SCAN": 0.56, "PBEsol": 0.37, "RPBE": 0.72}, "log10_of_the_hop's_rate_per_s": {"100 °C": {"r²SCAN": -35.4, "PBEsol": -35.6, "RPBE": -32.9, "spread": 2.7}, "400 °C": {"r²SCAN": -13.6, "PBEsol": -13.7, "RPBE": -12.2, "spread": 1.5}}, "in_r²SCAN": {"start's_distance_from_the_void_Å": 2.1, "at_the_start": {"neighbours": {"N": {"count": 2, "shortest_Å": 2.31, "mean_Å": 2.44}, "Ta": {"count": 15, "shortest_Å": 2.95, "mean_Å": 3.36}}, "charge_e": 1.54, "volume_Å³": 14.7, "moment_μB": 0.0}, "host_atoms_displaced_over_1_Å_at_the_start": {"N": 2, "Ta": 4}, "rise_in_the_cell's_pressure_on_insertion_GPa": 3.33, "estimated_change_at_a_relaxed_volume_eV": {"solution_energy": -0.24, "barrier": -0.16}, "at_the_top": {"neighbours": {"N": {"count": 3, "shortest_Å": 2.33, "mean_Å": 2.52}, "Ta": {"count": 14, "shortest_Å": 2.67, "mean_Å": 3.36}}, "charge_e": 1.38, "volume_Å³": 14.5, "moment_μB": 0.0, "atoms_near": "N 1.32 0.99 1.64; N 0.71 0.04 -2.35; Ta -0.04 -2.52 0.89; N -0.83 -1.18 2.35; Ta 1.22 2.54 0.35; Ta -1.66 2.32 -0.44; Ta -1.36 0.09 -2.74; Ta 1.40 -0.73 2.73; Ta 2.50 -1.86 -0.51; Ta 0.47 -2.18 -2.32; Ta 0.65 2.26 -2.37; Ta -3.24 -0.28 -0.76; N -3.18 1.20 0.64"}, "moving_most_across_the_top": "Ta, 2.7 Å from the guest", "at_the_end": {"neighbours": {"N": {"count": 2, "shortest_Å": 2.3, "mean_Å": 2.47}, "Ta": {"count": 14, "shortest_Å": 2.66, "mean_Å": 3.31}}, "charge_e": 1.4, "volume_Å³": 14.5, "moment_μB": 0.0}, "jump_Å": 2.87, "neighbours_left_behind": 9, "other_atoms_that_moved_over_1_Å": ["Ta 2.9", "Ta 2.5"], "band": [[0.0, 0.0], [0.1, 1.1], [0.4, 0.93], [0.8, 1.89], [1.4, 2.99], [1.6, 3.42], [2.0, 3.6], [2.3, 2.66], [2.6, 1.32], [2.7, 1.26], [2.9, 0.67]], "other_bands'_tops_eV": ["5.29 (unfinished)", "5.78 (unfinished)"], "moved_with_spin": false, "rise_in_the_cell's_pressure_from_start_to_top_GPa": 0.97}}, {"cell": 1, "barrier_eV": {"RPBE": 0.84}, "end_over_start_eV": {"PBEsol": -0.22, "RPBE": -0.12}, "log10_of_the_hop's_rate_per_s": {"100 °C": {"r²SCAN": -0.4, "PBEsol": 2.3, "RPBE": 1.5, "spread": 2.7}, "400 °C": {"r²SCAN": 5.8, "PBEsol": 7.3, "RPBE": 6.8, "spread": 1.5}}, "in_r²SCAN": {"start's_distance_from_the_void_Å": 1.3, "at_the_start": {"neighbours": {"N": {"count": 2, "shortest_Å": 2.44, "mean_Å": 2.44}, "Ta": {"count": 15, "shortest_Å": 2.94, "mean_Å": 3.34}}, "charge_e": 1.49, "volume_Å³": 14.5, "moment_μB": 0.0, "atoms_near": "N -0.60 -2.36 -0.03; N 0.32 -0.79 2.29; Ta 1.54 0.88 2.35; Ta 0.01 -2.17 -2.04; Ta 1.83 0.74 -2.31; Ta -2.05 2.28 0.05; Ta -1.52 0.43 2.69; Ta -2.60 -1.71 -0.42; Ta 3.22 0.71 0.32; Ta -0.73 -2.51 2.07; Ta 1.65 2.95 -0.26; Ta 2.80 -1.74 -0.86; Ta -0.65 2.44 -2.32"}, "host_atoms_displaced_over_1_Å_at_the_start": {"Ta": 3}, "rise_in_the_cell's_pressure_on_insertion_GPa": 3.17, "estimated_change_at_a_relaxed_volume_eV": {"solution_energy": -0.22, "barrier": 0.06}, "at_the_top": {"neighbours": {"N": {"count": 2, "shortest_Å": 2.3, "mean_Å": 2.36}, "Ta": {"count": 14, "shortest_Å": 2.81, "mean_Å": 3.27}}, "charge_e": 1.37, "volume_Å³": 14.0, "moment_μB": 0.0, "atoms_near": "N -1.40 -1.67 0.74; N 1.09 -0.26 -2.14; Ta 0.13 1.75 2.20; Ta 1.48 1.76 -1.68; Ta -1.91 -1.82 -1.32; Ta -1.04 0.30 -2.79; Ta -2.86 -0.17 0.87; Ta 2.89 -0.93 0.12; Ta 2.61 1.60 1.02; Ta 0.14 -3.18 0.77; Ta 1.70 -0.85 2.74; Ta -1.11 -1.42 2.82; Ta 0.97 -2.41 -2.31"}, "moving_most_across_the_top": "Ta, 3.0 Å from the guest", "at_the_end": {"neighbours": {"N": {"count": 2, "shortest_Å": 2.28, "mean_Å": 2.31}, "Ta": {"count": 14, "shortest_Å": 2.92, "mean_Å": 3.25}}, "charge_e": 1.47, "volume_Å³": 14.0, "moment_μB": 0.0}, "jump_Å": 2.17, "neighbours_left_behind": 7, "other_atoms_that_moved_over_1_Å": ["Ta 1.7", "Ta 1.5", "Ta 1.4", "Ta 1.4", "Ta 1.3", "N 1.0"], "band": [[0.0, 0.0], [0.2, 0.24], [0.3, 0.21], [0.3, 0.49], [0.5, 0.57], [0.6, 0.82], [0.9, 0.75], [1.2, 1.03], [1.6, 0.69], [1.9, 0.13], [2.2, -0.09]], "other_bands'_tops_eV": ["1.52 (unfinished)", "1.85 (unfinished)"], "moved_with_spin": false, "rise_in_the_cell's_pressure_from_start_to_top_GPa": -0.43}}, {"cell": 2, "solution_energy_eV": {"r²SCAN": 1.15, "PBEsol": 0.82, "RPBE": 1.2}, "barrier_eV": {"r²SCAN": 3.21, "PBEsol": 3.2, "RPBE": 2.84}, "top_over_the_element_eV": {"r²SCAN": 4.36, "PBEsol": 4.01, "RPBE": 4.03}, "end_over_start_eV": {"r²SCAN": -0.06, "PBEsol": 0.21, "RPBE": -0.15}, "log10_of_the_hop's_rate_per_s": {"100 °C": {"r²SCAN": -30.4, "PBEsol": -30.3, "RPBE": -25.4, "spread": 5.0}, "400 °C": {"r²SCAN": -10.9, "PBEsol": -10.8, "RPBE": -8.1, "spread": 2.8}}, "in_r²SCAN": {"start's_distance_from_the_void_Å": 0.6, "at_the_start": {"neighbours": {"N": {"count": 4, "shortest_Å": 2.3, "mean_Å": 2.47}, "Ta": {"count": 14, "shortest_Å": 2.68, "mean_Å": 3.27}}, "charge_e": 1.29, "volume_Å³": 13.4, "moment_μB": 0.0}, "host_atoms_displaced_over_1_Å_at_the_start": {}, "rise_in_the_cell's_pressure_on_insertion_GPa": 2.54, "estimated_change_at_a_relaxed_volume_eV": {"solution_energy": -0.15, "barrier": -0.27}, "at_the_top": {"neighbours": {"N": {"count": 2, "shortest_Å": 2.32, "mean_Å": 2.34}, "Ta": {"count": 13, "shortest_Å": 2.74, "mean_Å": 3.22}}, "charge_e": 1.26, "volume_Å³": 14.3, "moment_μB": 0.0, "atoms_near": "N 2.23 0.09 -0.61; N -1.44 1.44 1.18; Ta -1.14 -1.71 1.82; Ta 2.27 -1.65 0.72; Ta 1.42 2.11 -1.39; Ta 1.56 -1.16 -2.19; Ta -2.92 -0.05 0.35; Ta -1.56 2.47 -0.57; Ta 0.43 2.75 1.41; Ta -1.84 -2.41 -1.03; Ta 2.91 1.23 1.02; Ta -2.33 -0.04 -2.54"}, "moving_most_across_the_top": "N, 2.4 Å from the guest", "at_the_end": {"neighbours": {"N": {"count": 3, "shortest_Å": 2.21, "mean_Å": 2.42}, "Ta": {"count": 12, "shortest_Å": 2.78, "mean_Å": 3.13}}, "charge_e": 1.38, "volume_Å³": 13.3, "moment_μB": 0.0}, "jump_Å": 3.48, "neighbours_left_behind": 11, "other_atoms_that_moved_over_1_Å": ["Ta 2.9", "Ta 2.2"], "band": [[0.0, 0.0], [0.2, 1.0], [0.3, 0.75], [1.0, 1.27], [1.6, 2.29], [1.9, 2.75], [2.4, 3.12], [2.8, 2.51], [3.1, 1.86], [3.3, 0.58], [3.5, -0.09]], "other_bands'_tops_eV": ["3.65 (unfinished)", "3.91 (unfinished)", "5.15 (unfinished)"], "moved_with_spin": false, "rise_in_the_cell's_pressure_from_start_to_top_GPa": 1.74}}, {"cell": 2, "took_the_site_of_a_host_atom": "Ta", "solution_energy_eV": {"r²SCAN": 1.86, "PBEsol": 1.6, "RPBE": 1.78}, "barrier_eV": {"r²SCAN": 5.91, "PBEsol": 5.66, "RPBE": 5.63}, "top_over_the_element_eV": {"r²SCAN": 7.77, "PBEsol": 7.26, "RPBE": 7.4}, "end_over_start_eV": {"r²SCAN": 1.24, "PBEsol": 1.22, "RPBE": 1.22}, "log10_of_the_hop's_rate_per_s": {"100 °C": {"r²SCAN": -66.9, "PBEsol": -63.5, "RPBE": -63.1, "spread": 3.8}, "400 °C": {"r²SCAN": -31.1, "PBEsol": -29.2, "RPBE": -29.0, "spread": 2.1}}, "in_r²SCAN": {"start's_distance_from_the_void_Å": 1.8, "at_the_start": {"neighbours": {"N": {"count": 1, "shortest_Å": 2.4, "mean_Å": 2.4}, "Ta": {"count": 14, "shortest_Å": 2.92, "mean_Å": 3.26}}, "charge_e": 1.42, "volume_Å³": 14.6, "moment_μB": 0.0}, "host_atoms_displaced_over_1_Å_at_the_start": {"N": 1, "Ta": 2}, "rise_in_the_cell's_pressure_on_insertion_GPa": 4.09, "estimated_change_at_a_relaxed_volume_eV": {"solution_energy": -0.38, "barrier": -0.16}, "at_the_top": {"neighbours": {"Ta": {"count": 14, "shortest_Å": 2.52, "mean_Å": 3.27}}, "charge_e": 0.87, "volume_Å³": 15.8, "moment_μB": 0.0}, "moving_most_across_the_top": "Ta, 2.8 Å from the guest", "at_the_end": {"neighbours": {"Ta": {"count": 13, "shortest_Å": 2.58, "mean_Å": 3.16}}, "charge_e": 0.97, "volume_Å³": 15.0, "moment_μB": 0.0}, "jump_Å": 3.29, "neighbours_left_behind": 10, "other_atoms_that_moved_over_1_Å": ["Ta 3.0", "Ta 2.8"], "band": [[0.0, 0.0], [0.1, 0.5], [0.1, 1.61], [0.4, 2.86], [1.1, 4.23], [2.0, 5.32], [2.4, 5.84], [2.7, 5.4], [3.0, 4.27], [3.1, 2.04], [3.3, 1.13]], "moved_with_spin": false, "rise_in_the_cell's_pressure_from_start_to_top_GPa": 0.8}}, {"cell": 3, "took_the_site_of_a_host_atom": "Ta", "log10_of_the_hop's_rate_per_s": {"100 °C": {"r²SCAN": 2.2, "PBEsol": 3.8, "RPBE": 1.6, "spread": 2.2}, "400 °C": {"r²SCAN": 7.2, "PBEsol": 8.1, "RPBE": 6.9, "spread": 1.2}}, "in_r²SCAN": {"start's_distance_from_the_void_Å": 1.7, "at_the_start": {"neighbours": {"N": {"count": 1, "shortest_Å": 2.64, "mean_Å": 2.64}, "Ta": {"count": 14, "shortest_Å": 2.75, "mean_Å": 3.28}}, "charge_e": 1.21, "volume_Å³": 15.0, "moment_μB": 0.0, "atoms_near": "N 2.47 -0.06 0.92; Ta -1.15 -2.09 1.38; Ta 1.79 2.07 0.53; Ta -2.79 0.44 0.22; Ta 2.74 -0.26 -1.17; Ta 0.24 2.23 -2.06; Ta 1.83 -2.19 1.25; Ta 0.71 -2.87 -1.34; Ta -1.36 3.10 0.32; Ta -2.19 -2.25 -1.32; Ta 0.43 -0.36 -3.45; Ta -0.09 2.26 2.77; Ta -1.92 0.28 3.01"}, "host_atoms_displaced_over_1_Å_at_the_start": {"N": 1, "Ta": 2}, "rise_in_the_cell's_pressure_on_insertion_GPa": 3.52, "estimated_change_at_a_relaxed_volume_eV": {"solution_energy": -0.27, "barrier": 0.1}, "at_the_top": {"neighbours": {"N": {"count": 1, "shortest_Å": 2.38, "mean_Å": 2.38}, "Ta": {"count": 12, "shortest_Å": 2.63, "mean_Å": 3.07}}, "charge_e": 1.03, "volume_Å³": 14.2, "moment_μB": 0.0}, "moving_most_across_the_top": "N, 5.1 Å from the guest", "at_the_end": {"neighbours": {"N": {"count": 2, "shortest_Å": 2.27, "mean_Å": 2.34}, "Ta": {"count": 13, "shortest_Å": 2.86, "mean_Å": 3.14}}, "charge_e": 1.34, "volume_Å³": 13.7, "moment_μB": 0.0}, "jump_Å": 2.61, "neighbours_left_behind": 7, "other_atoms_that_moved_over_1_Å": ["Ta 2.7", "Ta 2.7", "Ta 2.3"], "band": [[0.0, 0.0], [0.2, 0.41], [0.7, 0.38], [0.8, 0.62], [1.1], [1.4, 0.59], [1.7, 0.39], [1.5, 0.25], [1.7, 0.39], [2.1, 0.09], [2.6, -0.16]], "other_bands'_tops_eV": ["3.34 (unfinished)"], "moved_with_spin": false, "rise_in_the_cell's_pressure_from_start_to_top_GPa": -0.74}}, {"cell": 3, "took_the_site_of_a_host_atom": "Ta", "solution_energy_eV": {"r²SCAN": 2.27, "PBEsol": 2.05, "RPBE": 2.1}, "barrier_eV": {"r²SCAN": 2.19, "PBEsol": 2.2, "RPBE": 2.17}, "top_over_the_element_eV": {"r²SCAN": 4.46, "PBEsol": 4.25, "RPBE": 4.27}, "end_over_start_eV": {"r²SCAN": 1.56, "PBEsol": 1.6, "RPBE": 1.57}, "log10_of_the_hop's_rate_per_s": {"100 °C": {"r²SCAN": -16.7, "PBEsol": -16.8, "RPBE": -16.4, "spread": 0.4}, "400 °C": {"r²SCAN": -3.3, "PBEsol": -3.3, "RPBE": -3.1, "spread": 0.2}}, "in_r²SCAN": {"start's_distance_from_the_void_Å": 3.0, "at_the_start": {"neighbours": {"N": {"count": 1, "shortest_Å": 2.4, "mean_Å": 2.4}, "Ta": {"count": 15, "shortest_Å": 2.76, "mean_Å": 3.3}}, "charge_e": 1.29, "volume_Å³": 14.5, "moment_μB": 0.0, "atoms_near": "N -1.40 -1.85 0.61; Ta -1.95 1.85 -0.66; Ta -0.33 -2.74 -0.86; Ta 0.23 -2.20 2.04; Ta 2.51 -1.67 -0.12; Ta 0.88 2.64 -1.19; Ta -0.36 0.75 -2.95; Ta 2.11 0.28 2.25; Ta 0.44 2.69 1.65; Ta -0.60 0.58 3.10; Ta 2.44 0.47 -2.33; Ta -2.77 -1.10 1.95"}, "host_atoms_displaced_over_1_Å_at_the_start": {"N": 1, "Ta": 1}, "rise_in_the_cell's_pressure_on_insertion_GPa": 4.37, "estimated_change_at_a_relaxed_volume_eV": {"solution_energy": -0.42, "barrier": -0.01}, "at_the_top": {"neighbours": {"N": {"count": 2, "shortest_Å": 2.36, "mean_Å": 2.43}, "Ta": {"count": 14, "shortest_Å": 2.64, "mean_Å": 3.26}}, "charge_e": 1.25, "volume_Å³": 14.1, "moment_μB": 0.0}, "moving_most_across_the_top": "Ta, 6.9 Å from the guest", "at_the_end": {"neighbours": {"N": {"count": 2, "shortest_Å": 2.23, "mean_Å": 2.31}, "Ta": {"count": 13, "shortest_Å": 2.81, "mean_Å": 3.24}}, "charge_e": 1.45, "volume_Å³": 13.9, "moment_μB": 0.0}, "jump_Å": 3.0, "neighbours_left_behind": 8, "other_atoms_that_moved_over_1_Å": ["Ta 2.2", "Ta 1.8", "Ta 1.8", "Ta 1.4", "Ta 1.3", "Ta 1.1"], "band": [[0.0, 0.0], [0.1, 0.17], [0.5, 0.73], [1.0, 1.23], [1.4, 1.75], [1.8, 2.07], [2.3, 2.09], [2.5, 2.05], [2.8, 2.21], [3.0, 1.92], [3.0, 1.64]], "other_bands'_tops_eV": ["2.65 (unfinished)"], "moved_with_spin": false, "rise_in_the_cell's_pressure_from_start_to_top_GPa": 0.05}}], "run_times": ["a search for paths on the learned potential PET-MAD-S 1.6 (101 atoms): 3,660 s on 16 vCPUs (AMD EPYC).", "r²SCAN relaxations and elastic bands in our DFT code, for a guest in a void, 9 runs (101 atoms): 45 to 145 s each on one H100.", "searches for saddles and their ends with a learned potential, and not DFT, 6 runs (101 atoms): 2 to 75 s each on one shared H100.", "searches for lower electronic states, and single points in r²SCAN, PBEsol and RPBE, in our DFT code, 7 runs (100 to 101 atoms): 65 to 172 s each on one H100.", "r²SCAN relaxation of an element's crystal in our DFT code (2 atoms): 22 s on 8 vCPUs (AMD EPYC).", "PBEsol relaxation of an element's crystal in our DFT code (2 atoms): 14 s on 8 vCPUs (AMD EPYC).", "RPBE relaxation of an element's crystal in our DFT code (2 atoms): 13 s on 8 vCPUs (AMD EPYC).", "searches for lower electronic states, and single points in r²SCAN, PBEsol and RPBE, in our DFT code, 2 runs (100 atoms): 51 to 53 s each on one H200."]}